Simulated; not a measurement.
{"formula": "Ag2HgSeBr2", "space_group": "Cmc2_1", "property": "spin–orbit splittings at the band edges", "method": {"name": "r²SCAN with spin–orbit coupling", "program": "dft", "known_error": "In our tests on 11 semiconductors with no atom heavier than tellurium, r²SCAN's split-off energies were typically 5% under the measured ones (in Carrier and Wei, arXiv:cond-mat/0403409), while its gaps are usually too narrow, and its spin splittings have had only one test against measurement (Sakano et al., arXiv:1205.3005)."}, "notes": ["The bands, and so the gap, were made self-consistent with spin–orbit coupling, with no atom moved.", "Coordinates of k are in the reciprocal axes of the conventional cell.", "The remaining notes are on the crystal's structure and ground state.", "r²SCAN+rVV10 puts Cu's and Ag's filled d levels too high, so such a compound's gap is typically 1 to 2 eV too narrow, and can close."], "caution": "The crystal's structure or ground state is in some doubt; see the notes after the results.", "values": {"r²SCAN_gap_without_the_coupling_eV": 1.4, "r²SCAN_gap_with_the_coupling_eV": 1.38, "valence_top_at": "near k = (0, 0.58, 0.02)", "conduction_bottom_at": "Γ", "valence_spin_splitting_meV": 52, "conduction_spin_splitting_meV": 0, "conduction_spin_splitting_coefficient_α_eV_Å": "under 0.05"}, "structure": {"cell": {"a": 15.195, "b": 6.411, "c": 6.526}, "sites": [["Ag", "8b", 0.1645, 0.1169, 0], ["Hg", "4a", 0, 0.4866, 0.3747], ["Se", "4a", 0, 0.2039, 0.1109], ["Br", "8b", 0.1694, 0.2931, 0.612]], "relaxed_in": "r²SCAN+rVV10", "starting_structure": "a calculated one, made by putting other elements into a structure from the Materials Project or the Crystallography Open Database and relaxing it with the learned potential PET-OMat"}, "ground_state": {"method": "r²SCAN+rVV10", "program": "dft", "energy_above_hull_meV_per_atom": 24, "magnetic_order": "none"}, "notes_on_the_results": {"notes": ["Without the coupling, neither edge is a threefold level that lies clear of the other bands, so no split-off energy is given.", "Spins at the valence edge: the band's two branches lie 52 meV apart, with their spins along [1 0 0]. The edge is a valley away from the k-points at which time reversal makes them meet, so it has no linear coefficient. Of such points the band comes nearest to the edge at the zone-boundary point k = (0.5, 0.5, 0), 64 meV lower, near which its branches part by 2αk, with α of 0.25 eV Å roughly along [2 −3 0] and next to nothing across it.", "Spins at the conduction edge: the band's two branches lie within 1 meV of each other. Near Γ they have no splitting that is linear in k, or one with a coefficient under 0.05 eV Å. The fit gives about 0.039, which is too small to be resolved here.", "The remaining notes are on the crystal's structure and ground state.", "The crystal's relaxation moved far from the starting structure."]}, "run_times": {"this_property": ["r²SCAN single point, 2 runs (12 atoms): 21 s (36 k-points) and 41 s (120 k-points) on 4 vCPUs (Intel Xeon).", "r²SCAN single point with band energies, 4 runs (12 atoms, 36 k-points): from 25 s (bands at 7 k-points) to 36 s (bands at 48 k-points) on 4 vCPUs (Intel Xeon), summing to 1.9 min.", "r²SCAN+SOC single point with band energies (12 atoms, 36 k-points, with a search for the band edges over many further k-points): 46 s on 16 vCPUs (AMD EPYC).", "Together these used 24 vCPU-minutes."]}}